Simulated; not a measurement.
{"film": "amorphous MgAl₂O₄", "gas": "Kr", "method": "Plane-wave PAW DFT in VASP 6.6.1, at Γ, in fixed periodic cells with one neutral molecule or atom of the gas. The learned potential PET-MAD-S 1.6, with D3, proposed the sites and paths, and chose the optimiser's steps. Any structure here was then relaxed on r²SCAN+rVV10's own forces, with a cutoff of 400 eV and VASP's standard PAW datasets for most non-metals. Those settings also gave the vibrations, and leave multiple bonds such as N₂'s about 1% too long. Energies are single points at those structures, with more accurate datasets and a cutoff of 600 eV, in r²SCAN+rVV10, rev-vdW-DF2, PBE0-D3(BJ) and r²SCAN. The last lacks long-range dispersion, and any of them may prefer another site or path than the first's. Spin is assumed to be absent. Energies have no zero-point or thermal term, unless they say so.", "cells": "The film is modelled by 6 periodic cells, with no surface, which were chosen from 8 for a low energy and a wide gap. First the learned potential PET-MAD-S 1.6 quenched them from the melt at a median of about 60 K/ps, with springs to keep hot anions from pairing. r²SCAN, in an earlier build of our DFT code, then aged each by keeping whichever of over 100 local disturbances lowered it, and r²SCAN+rVV10 relaxed it to zero stress. This case tried 5 of them, with their atoms relaxed again in VASP.", "check_against_measurements": "This case has no verdict of its own. r²SCAN+rVV10's medians, with zero-point energy, were compared with measurements by marks that were set beforehand. For He, Ne, H₂, O₂, Ar and N₂ in plain, melt-quenched amorphous SiO₂ they're 0.07 eV from silica glass's heats of solution on average, and five bind too strongly. That passes the mark of 0.1 eV, but is 64% of their mean size, so it shows little more than that they're small. SiO₂ of ordinary density that was built by bond switching does the same.", "known_errors": "These are in r²SCAN+rVV10, with percentages of the values' mean size. A case's cells scatter by 0.12 eV (33%) on average, as a standard deviation, so a median of five is itself rough. In cells of 22 films, nearly all of light elements, eight k-points, relaxing at the final settings, or single points in a second code (our DFT code) each moved the value by at most 0.006 eV (under 2%) on average, as did eight copies of the cell with one molecule, in the learned potential. A harder search from another seed found a site more than 0.05 eV lower in 1 of 30 cells, by 0.38 eV (57% of that one).", "film_alone": {"atoms_in_a_cell": {"Al": 30, "Mg": 15, "O": 60}, "density_g_per_cm3": 3.1, "median_gap_at_Γ_eV": {"r²SCAN+rVV10": 3.99, "rev-vdW-DF2": 3.42, "PBE0-D3(BJ)": 5.84, "r²SCAN": 4.06}}, "definitions": "A cell's energy of solution is that of moving one molecule or atom from the vacuum to the lowest site found in that cell, and is negative where it binds. The gas has to stay whole, with no new covalent bond, though it may bind to a metal's ion, and H₂O, NH₃, HF and H₂ to any cation. The potential relaxed it from dozens of starts in each cell, and r²SCAN+rVV10 from the lowest few of those. A real film also has rare sites that cells so small lack, which could hold the first of a gas more tightly. The gas's vibrations are harmonic, with the film held. One whose force constant is negative or under 0.05 eV/Å² is listed as soft, and is raised to that wherever it's used. The film's strain energy is that of its atoms as they stand, with the gas taken away, minus the relaxed film's. Two of the film's atoms count as bonded up to 0.33 Å beyond their covalent radii's sum, but not a metal to a metal, Si or Ge, nor two cations that only share an edge. A bond is listed as broken or made only if their distance also changes by more than 0.5 Å.", "cells_with_a_value": 5, "median_energy_of_solution_eV": {"r²SCAN+rVV10": 2.09, "rev-vdW-DF2": 2.29, "PBE0-D3(BJ)": 1.97, "r²SCAN": 2.44}, "methods_with_dispersion_agree": {"on_the_sign": true, "spread_eV": 0.32, "as_a_percent_of_r²SCAN+rVV10's": 15}, "r²SCAN+rVV10's_median_with_the_gas's_zero-point_energy_eV": 2.11, "by_cell": {"cell 1": {"energy_above_the_free_gas_eV": {"r²SCAN+rVV10": 2.75, "rev-vdW-DF2": 3.07, "PBE0-D3(BJ)": 2.52, "r²SCAN": 3.09}, "r²SCAN+rVV10": {"zero-point_energy_above_the_free_gas's_eV": 0.03, "gas's_wavenumbers_per_cm": [100, 150, 190], "nearest_contacts_Å": "Kr···Mg 2.60, Kr···Al 2.69, Kr···O 2.72, Kr···O 2.74, Kr···O 2.87, Kr···O 2.88", "gas's_Bader_charge": -0.06, "from_its_centre_to_the_untouched_film's_nearest_atom_Å": 0.26, "film's_largest_move_Å": "O 2.63", "film's_strain_energy_eV": 1.46, "part_of_that_which_stays_once_the_film_is_relaxed_without_the_gas_eV": 1.0, "film's_bonds_changed": {"broken": {"Al–O": 2, "Mg–O": 4}, "made": {"Al–O": 4, "Mg–O": 5}}, "film's_atoms_within_4_Å_of_that_centre": "Mg -0.71 0.00 2.51; Al 1.33 -2.28 -0.51; O -0.97 1.83 1.77; O -0.30 -2.39 -1.29; O 1.30 1.32 -2.19; O 2.60 -1.20 0.33; Al -0.43 1.75 -2.27; O -1.53 2.38 -0.97; O 0.66 -2.75 1.20; Al -2.33 1.96 0.59; O -1.24 0.33 -2.86; Mg 2.60 0.05 1.82; O -3.16 0.46 -0.20; O 1.08 0.02 3.03; Mg 2.48 1.99 -0.65; O 1.78 -1.62 -2.21; Mg -2.61 -0.63 -1.91; O 0.75 3.22 -0.33; O -1.81 -1.60 2.35; O 2.43 1.97 1.33; Mg 0.77 2.99 1.61; Al 1.84 -0.10 -3.02; Al -1.04 -3.00 1.61; Mg -3.62 -0.67 1.46"}}, "cell 2": {"energy_above_the_free_gas_eV": {"r²SCAN+rVV10": 0.98, "rev-vdW-DF2": 1.05, "PBE0-D3(BJ)": 0.92, "r²SCAN": 1.35}, "r²SCAN+rVV10": {"zero-point_energy_above_the_free_gas's_eV": 0.02, "gas's_wavenumbers_per_cm": [110, 120, 150], "nearest_contacts_Å": "Kr···O 2.85, Kr···O 2.91, Kr···O 2.94, Kr···O 2.97, Kr···O 3.00, Kr···Mg 3.03", "gas's_Bader_charge": -0.03, "from_its_centre_to_the_untouched_film's_nearest_atom_Å": 2.56, "film's_largest_move_Å": "O 0.33", "film's_strain_energy_eV": 0.3, "film's_bonds_changed": "none", "film's_atoms_within_4_Å_of_that_centre": "O 0.24 1.25 2.55; O 1.80 2.29 -0.13; O -1.07 0.61 -2.67; O 1.02 -2.65 0.88; O 0.21 -2.14 -2.09; Mg -2.99 -0.51 0.01; O -2.67 1.42 -0.26; Al -1.24 0.24 2.82; Mg 2.07 1.61 1.68; O -2.35 -0.87 1.86; O 2.82 -1.26 -0.79; Al -1.08 -1.15 -2.78; O 1.64 0.75 -2.65; Al 2.53 -1.77 0.95; O -2.44 -1.51 -1.59; Al 0.62 -3.19 -0.74; Al -2.36 1.55 -1.97; Mg 1.94 -1.27 -2.63; O 3.28 -0.02 1.29; Al 2.51 1.89 -1.72; O -0.28 -1.20 3.52; O -2.10 2.26 2.26; Al 0.34 1.04 -3.81; Al -0.40 3.00 2.58"}}, "cell 3": {"energy_above_the_free_gas_eV": {"r²SCAN+rVV10": 2.74, "rev-vdW-DF2": 2.9, "PBE0-D3(BJ)": 2.59, "r²SCAN": 3.1}, "r²SCAN+rVV10": {"zero-point_energy_above_the_free_gas's_eV": 0.03, "gas's_wavenumbers_per_cm": [140, 150, 180], "nearest_contacts_Å": "Kr···O 2.63, Kr···O 2.69, Kr···Mg 2.74, Kr···O 2.81, Kr···O 2.82, Kr···Mg 2.87", "gas's_Bader_charge": -0.04, "from_its_centre_to_the_untouched_film's_nearest_atom_Å": 1.63, "film's_largest_move_Å": "Mg 1.36", "film's_strain_energy_eV": 1.3, "film's_bonds_changed": {"broken": {"Mg–O": 1}, "made": {"Al–O": 1, "Mg–O": 1}}, "film's_atoms_within_4_Å_of_that_centre": "O -2.34 -0.66 -1.01; O 1.91 -1.74 -0.75; Mg -2.62 0.70 0.40; O 1.08 2.51 -0.65; O 1.17 -1.16 2.29; Mg -0.28 1.94 -2.10; O -1.83 0.45 2.24; O 0.52 1.82 2.26; Al 1.74 2.19 1.01; O 1.40 0.59 -2.62; Al 2.48 -0.59 -1.91; Mg 2.76 -1.38 1.02; O -2.25 2.04 -1.32; Al -1.90 -2.24 -1.62; O 3.02 0.87 1.20; Al 0.99 0.31 3.22; Al 1.06 -3.27 -0.29; O -1.10 0.59 -3.22; O -0.28 -3.09 -1.57; Al -1.26 2.09 2.50; Al 0.15 -2.55 2.52; O -0.21 -3.46 1.04; Al -2.66 0.59 -2.41; O -2.47 2.70 1.34; Mg 2.52 2.19 -2.16"}}, "cell 4": {"energy_above_the_free_gas_eV": {"r²SCAN+rVV10": 2.09, "rev-vdW-DF2": 2.29, "PBE0-D3(BJ)": 1.97, "r²SCAN": 2.44}, "r²SCAN+rVV10": {"zero-point_energy_above_the_free_gas's_eV": 0.02, "gas's_wavenumbers_per_cm": [70, 120, 200], "nearest_contacts_Å": "Kr···O 2.61, Kr···O 2.71, Kr···Al 2.74, Kr···O 2.75, Kr···O 2.94, Kr···Al 2.97", "gas's_Bader_charge": -0.02, "from_its_centre_to_the_untouched_film's_nearest_atom_Å": 2.12, "film's_largest_move_Å": "O 0.77", "film's_strain_energy_eV": 0.92, "film's_bonds_changed": {"broken": {"Al–O": 1, "Mg–O": 1}, "made": {"Al–O": 1}}, "film's_atoms_within_4_Å_of_that_centre": "O -2.18 1.00 1.04; O 1.90 -1.57 -1.12; Al -2.15 -0.67 1.55; O 1.52 1.48 -1.75; O -0.80 -1.20 2.56; Al 0.37 -2.41 -1.69; O 2.19 1.70 1.22; O -1.30 -2.54 -1.12; Al 1.87 -0.22 -2.48; O -1.80 2.36 -1.11; O 1.76 -1.21 2.45; O 0.48 -1.27 -3.02; Al 2.26 2.39 -0.41; Mg 2.99 0.04 1.72; O -3.10 -1.60 0.37; Al -3.22 1.38 -0.47; Al -1.82 2.39 1.98; O -0.28 3.12 1.81; Al 0.53 -0.52 3.61; Al 1.20 2.50 2.43; Mg -2.92 -1.46 -1.88; Al 3.11 -2.27 -0.12; O 0.74 1.24 3.62; Al -1.22 2.63 -2.72"}}, "cell 5": {"energy_above_the_free_gas_eV": {"r²SCAN+rVV10": 1.16, "rev-vdW-DF2": 1.28, "PBE0-D3(BJ)": 1.11, "r²SCAN": 1.53}, "r²SCAN+rVV10": {"zero-point_energy_above_the_free_gas's_eV": 0.02, "gas's_wavenumbers_per_cm": [90, 140, 170], "nearest_contacts_Å": "Kr···Mg 2.60, Kr···O 2.69, Kr···O 2.81, Kr···Al 2.90, Kr···O 2.97, Kr···O 2.98", "gas's_Bader_charge": -0.02, "from_its_centre_to_the_untouched_film's_nearest_atom_Å": 2.31, "film's_largest_move_Å": "O 0.46", "film's_strain_energy_eV": 0.48, "film's_bonds_changed": {"broken": {"Mg–O": 1}, "made": {"Al–O": 1}}, "film's_atoms_within_4_Å_of_that_centre": "Mg 1.85 -0.84 -1.61; O -0.76 -2.19 -1.36; O 0.81 2.69 0.06; Al -1.00 2.72 -0.06; O -2.91 -0.60 0.18; O 1.06 1.37 2.42; O 2.03 -2.21 -0.23; O -1.68 2.08 1.42; O -1.61 -0.27 2.63; O 1.27 -1.42 2.45; Al -2.78 0.63 1.46; O 2.83 0.88 -1.33; Al -2.45 -1.97 -0.82; O -2.14 2.25 -1.39; Al 2.17 0.09 2.65; Al 1.51 -2.82 1.31; Al 2.38 2.50 -0.86; O -1.32 0.03 -3.34; Mg -0.54 1.13 3.48; Al 1.83 2.76 1.71; O 1.58 -0.31 -3.51; Al -1.85 1.68 -3.09"}}}, "run_times": ["r²SCAN+rVV10 relaxation and vibrations of the free gas, in VASP (1 atoms): 47 s on 16 vCPUs (AMD EPYC).", "single points in r²SCAN+rVV10, then rev-vdW-DF2, then r²SCAN, then PBE0-D3(BJ), in VASP, 16 runs (1 to 106 atoms): 177 to 1,319 s each on 16 vCPUs (AMD EPYC, Intel Xeon).", "r²SCAN+rVV10 relaxation of the film alone, in VASP, 14 runs (105 atoms): 123 to 948 s each on 16 vCPUs (AMD EPYC, Intel Xeon).", "the search for sites and paths with the learned potential PET-MAD-S 1.6, 5 runs (106 atoms): 7,309 to 11,703 s each on 16 vCPUs (AMD EPYC, Intel Xeon).", "r²SCAN+rVV10 relaxation of the gas at a site, in VASP, 12 runs (106 atoms): 126 to 458 s each on 16 vCPUs (AMD EPYC, Intel Xeon).", "r²SCAN+rVV10 search for the saddle at a top, in VASP, 45 runs (106 atoms): 239 to 3,103 s each on 16 vCPUs (AMD EPYC, Intel Xeon).", "r²SCAN+rVV10 relaxations from both sides of the highest top, in VASP, 6 runs (106 atoms): 412 to 1,904 s each on 16 vCPUs (AMD EPYC, Intel Xeon).", "single points in r²SCAN+rVV10, in VASP, 10 runs (105 atoms): 139 to 332 s each on 16 vCPUs (AMD EPYC).", "r²SCAN+rVV10 vibrations of the gas in the held film, in VASP, 10 runs (106 atoms): 258 to 387 s each on 16 vCPUs (AMD EPYC, Intel Xeon)."]}